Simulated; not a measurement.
{"formula": "LaAuZn2In", "space_group": "I-4m2", "property": "electric field gradients and quadrupole couplings", "method": {"name": "r²SCAN", "program": "dft", "known_error": "These runs use's own PAW data, which differ from the ground state's."}, "notes": ["The gradients are for atoms at rest. Vzz is the tensor's principal value of largest size. A coupling is the size of eQVzz/h, for the isotope's tabulated quadrupole moment Q (Stone, IAEA, INDC(NDS)-0833, 2021).", "Spin–orbit coupling is left out, which can move the gradients at and beside Au and In. In our tests it moved some heavy elements' by next to nothing, and Bi's in Bi₂Se₃ by over half."], "caution": "Some of these results are doubtful; see the notes after them.", "values": {"sites": {"La": {"Vzz_1e21_V_per_m2": 3.9, "asymmetry": 0.0, "isotope": "139La", "quadrupole_coupling_size_MHz": 19.4, "highest_NQR_line_MHz": 4.16}, "Au": {"Vzz_1e21_V_per_m2": -9.49, "asymmetry": 0.0, "Vzz_axis": "along c", "isotope": "197Au", "quadrupole_coupling_size_MHz": 125, "highest_NQR_line_MHz": 62.7}, "Zn": {"Vzz_1e21_V_per_m2": 0.68, "asymmetry": 0.36, "isotope": "67Zn", "quadrupole_coupling_size_MHz": 2.01, "highest_NQR_line_MHz": 0.589}, "In": {"Vzz_1e21_V_per_m2": -10.1, "asymmetry": 0.0, "isotope": "115In", "quadrupole_coupling_size_MHz": 189, "highest_NQR_line_MHz": 31.5}}}, "structure": {"cell": {"a": 4.401, "c": 11.053}, "sites": [["La", "2a", 0, 0, 0], ["Au", "2c", 0, 0.5, 0.25], ["Zn", "4e", 0, 0, 0.3896], ["In", "2d", 0, 0.5, 0.75]], "relaxed_in": "r²SCAN", "starting_structure": "a calculated one from the Open Quantum Materials Database"}, "ground_state": {"method": "r²SCAN", "program": "dft", "energy_above_hull_meV_per_atom": 50, "magnetic_order": "none"}, "notes_on_the_results": {"notes": ["By Löwdin's projections in the DFT code, Au's d orbitals hold 9.68 electrons, and dxy + dx²−y² − (dxz + dyz)/2 − dz² is 0.00, with z along the axis of Vzz. These counts move charge from anions to cations, so they compare only between sites with like neighbours, and to about 0.03 electron. A positive imbalance makes Vzz more positive, but uneven p orbitals, which aren't counted, often outweigh it.", "The gradient at Au is less sure than the known error says. Those of linear gold(I) were 11 to 38% too small, and those of square-planar gold(III) up to 1.9 mm/s off, most of all where the measured one is near zero.", "At La, Zn and In, a coarser mesh of k-points may change the gradient by up to a quarter, or by 0.04 × 10²¹ V/m² where it is small."]}, "run_times": {"this_property": ["r²SCAN single point with electric field gradients (5 atoms, 4,000 k-points): 2.1 min on 4 vCPUs (Intel Xeon).", "r²SCAN single point with electric field gradients on a coarser k-mesh as a check (5 atoms, 1,600 k-points): 38 s on 4 vCPUs (Intel Xeon).", "r²SCAN single point (5 atoms, 864 k-points): 24 s on 4 vCPUs (AMD EPYC).", "Together these used 13 vCPU-minutes."]}}